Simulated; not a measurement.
{"formula": "Ba2OSe", "space_group": "Pmn2_1", "property": "point defect", "of": {"defect": "Ba vacancy", "site": ["Ba", "2a", 0, 0.07, 0]}, "method": {"name": "r²SCAN+rVV10 supercell at one k-point, searched from several starting structures in PBEsol, corrected for its size, and set against HSE06's band edges", "program": "VASP 6.6.1, with our DFT code for the band edges and the permittivity, and pydefect 0.10.1 for the correction", "known_error": "This sort of defect wasn't checked systematically, but donors' levels deeper than 0.1 eV were 0.4 eV from measured ones on average, and anion vacancies' 0.6 eV, and localised holes were up to 0.8 eV too deep; formation energies were 0.5 eV off for Schottky and Frenkel pairs, nearly all in halides, and a like calculation of neutral oxygen vacancies was 0.8 eV off."}, "notes": ["Charges from +2 to −2 were calculated, in a supercell of 48 atoms whose images lie 10.7 Å apart. There, at one mean-value k-point, away from Γ, VASP relaxed 23 defect structures with PBEsol, and then, with r²SCAN+rVV10, the best at each charge that the defect held. A relaxation stops, often at its first step in the second functional, once it is predicted to gain under 4 meV more in the first or 8 meV in the second, and that gain is counted. One that runs out of steps may have up to 50 meV left. The size correction (after Kumagai and Oba) uses a static permittivity of 13 to 22 by axis. Of two sites it is on the one that is lowest at a charge of −2, by 0.40 eV in PBEsol. Its other charges were started only there, and on another site its levels may differ.", "At a charge of 0 or above, the vacancy's holes can bond the anions around it in many ways. So further starting structures brought those anions together, or moved one towards the empty site. The most promising new structures, if any, were also relaxed in r²SCAN+rVV10, and count where it finds them clearly lower. A still lower one isn't ruled out.", "The remaining notes are on the crystal's structure and ground state.", "The gap in r²SCAN+rVV10 is typically 20 to 30% too narrow, by our tests."], "caution": "Some of these results are doubtful; see the notes after them.", "values": {"host_band_gap_eV": 2.9, "stable_charges": [2, 0, -1, -2], "transition_levels": [{"charges": "+2/0", "above_valence_band_eV": 0.34, "below_conduction_band_eV": 2.56}, {"charges": "0/-1", "above_valence_band_eV": null, "below_conduction_band_eV": null}, {"charges": "-1/-2", "above_valence_band_eV": 0.98, "below_conduction_band_eV": 1.92, "kind": "hole localised at the defect"}], "formation_energy_with_fermi_level_at_valence_band_top_eV": {"+2": 0.84, "+1": 1.4, "0": 1.53, "-1": 2.25, "-2": 3.23}, "formation_energy_with_fermi_level_in_mid_gap_eV": 0.33, "growth_for_these_energies": {"favours_the_defect": "most", "chemical_potentials_from_elements_at_0_K_eV": {"Ba": -3.72}, "in_equilibrium_with": ["the phases into which the crystal would decompose, in its place", "solid BaO from the Materials Project", "solid BaSe from the Materials Project", "solid BaSeO₃ from the Materials Project"]}, "opposite_growth": {"chemical_potentials_from_elements_at_0_K_eV": {"Ba": 0.0}, "in_equilibrium_with": ["the phases into which the crystal would decompose, in its place", "elemental Ba"], "adds_to_formation_energy_eV": 3.72}, "unpaired_electrons": {"+2": 0, "0": 0, "-1": 1, "-2": 0}, "capture_of_a_carrier": {"charge_before": -1, "captures": "electron", "zero_phonon_line_eV": 1.92, "relaxation_energy_eV": 0.77, "mean_phonon_energy_meV": 18, "huang_rhys_factor": 42.1, "classical_barrier_to_nonradiative_capture_eV": 0.42, "emission_peak_if_radiative_eV": 1.15, "emission_width_at_300_K_eV": 0.48}}, "structure": {"cell": {"a": 4.107, "b": 8.483, "c": 6.553}, "sites": [["Ba", "2a", 0, 0.07, 0], ["Ba", "2a", 0, 0.6508, 0.0856], ["O", "2a", 0, 0.1251, 0.6207], ["Se", "2a", 0, 0.6479, 0.5933]], "relaxed_in": "r²SCAN+rVV10", "starting_structure": "a calculated one from the Open Quantum Materials Database"}, "ground_state": {"method": "r²SCAN+rVV10", "program": "our DFT code", "energy_above_hull_meV_per_atom": 104, "magnetic_order": "none"}, "notes_on_the_results": {"notes": ["Aligned by the mean electrostatic potential, HSE06's valence-band top lies 0.37 eV below r²SCAN+rVV10's, and its conduction-band bottom 0.29 eV above r²SCAN+rVV10's, whose gap is 2.24 eV with the supercell's settings. Unless it is said below, a deep level stays put while those edges move, so its depth changes by that edge's shift.", "The level (+2/0) takes more than one electron at once (negative U), and there the charge +1 lies 0.22 eV higher. The level (0/−1) isn't settled, since if the localised hole comes out too deep, it comes out too near the valence band. The crossing (0/−2) doesn't depend on that, and lies 0.85 eV above the valence-band top. At the level (−1/−2) the hole is localised on a pair of Se that were 3.99 Å apart. Its energy is taken from the orbital that it empties, in the distorted cell with that orbital filled, since r²SCAN would spread it out, and moves with the valence-band top from r²SCAN to HSE06.", "At a charge of −2, its 3 nearest O (at first 2.53 to 2.75 Å away) move by 0.3 to 0.8 Å outwards. At a charge of 0, its 3 nearest O (at first 2.53 to 2.75 Å away) move by 0.3 to 0.9 Å outwards, and two Se have formed a bond of 2.40 Å. At a charge of +2, one Se atom nearby moves 3.0 Å, into the empty site, and then has 1 O at 1.82 Å and 1 Se at 2.41 Å. At a charge of −1 the defect has the localised hole. It is shared by two Se, which close from 3.99 to 3.37 Å and hold 42% of its orbital each.", "These energies put the crystal 104 meV per atom above its competing phases of other formulas, so it is taken as level with them, which narrows the chemical potentials' range or fixes them.", "At a charge of −1 the defect can capture an electron from the conduction-band bottom, which frees 1.92 eV. The atoms then move, by 4.9 amu^½ Å in mass-weighted distance, and give 0.77 eV to phonons, so the emission peaks at 1.15 eV. Of that relaxation, 0.25 eV is the correction for the cell's size, mostly for the ions' polarisation beyond it. The motion and its forces are only those within the cell. By the forces that set off that motion, the phonons' mean energy is 18 meV, and so the Huang–Rhys factor is 42. That makes the band 0.28 eV wide at half its height in the cold, and 0.48 eV at 300 K. The two states' parabolas cross 0.42 eV up, which is the classical barrier to capture without light. Any error in HSE06's gap passes into these energies. Stiff modes rule the phonons' mean energy, so the Huang–Rhys factor is a lower bound. In our tests in GaN, this method's emission peaks were 0.15 to 0.9 eV too low.", "By this method a hole also traps itself in the perfect crystal, by 0.17 eV, so no more than the rest of its depth binds it to the defect.", "These numbers aren't settled, and are only for information. Counted from the valence-band top, the runs put the level (0/−1) at 0.72 eV.", "O₂ is taken as no richer than at 1000 K and 1 bar, and all else is at 0 K. With the Fermi level less than 1.28 eV below the conduction-band bottom its energy is below zero, so it would form until it had pushed the Fermi level back. No growth is in equilibrium with so unstable a crystal. Its own atoms' chemical potentials are on average 0.10 eV higher than those that are used, and one element's may be many times that, which would shift the formation energies, but not the levels.", "The level (+2/0) lies inside r²SCAN's own valence band, and would leave the gap if it moved with that edge to HSE06's. The charge −1 is stable by only 0.13 eV, which is within this method's error, so it may not be stable at all. Only the nearest neighbours are listed, so longer bonds may be left out. HSE06 often makes so wide a gap too narrow, by a few tenths of an eV or, in the widest, by over 2 eV, so levels may lie further from one edge or both than is given, and one just inside the true gap may be missed. The edges' error also passes into the formation energies of charged states, and of those with a shallow or localised carrier.", "The remaining notes are on the crystal's structure and ground state.", "Another structure of this formula, one built by analogy with a form of Ba₂OTe, in space group P4/nmm, lies 75 meV per atom below the crystal."]}, "run_times": {"this_property": ["Our DFT code, r²SCAN single point, 2 runs (8 atoms): 15 s (54 k-points) and 27 s (168 k-points) on 4 vCPUs (Intel Xeon).", "Our DFT code, r²SCAN single point with band energies, 3 runs (8 atoms): from 15 s (54 k-points, bands at 4 k-points) to 45 s (54 k-points, bands at 84 k-points) on 4 vCPUs (Intel Xeon), summing to 77 s.", "Our DFT code, HSE06 single point with band energies (8 atoms, 54 k-points, bands at 4 k-points): 80 s on 16 vCPUs (Intel Xeon).", "Our DFT code, r²SCAN DFPT Γ-point phonons, permittivity and Born charges with their ground state (8 atoms, 72 k-points, further k-points of its own for the field's response): 55 s on 16 vCPUs (Intel Xeon).", "pydefect, finite-size charge corrections, 25 runs: 1 to 5 s each on 4 vCPUs, summing to 56 s.", "Its runs, timed or not, include those on the perfect crystal, and any on an element, but not those behind its hull of competing phases."]}}